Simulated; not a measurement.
{"material": "amorphous Ga₀.₈Ge₀.₂O₁.₆ on Si", "family": "amorphous insulators on silicon, germanium and other cubic channels", "design": {"channel": "Si", "host": "Ga", "guest": "Ge", "share": 0.2, "nitrogen": 0}, "what": "band alignment of amorphous Ga₀.₈Ge₀.₂O₁.₆ and Si(001), as the mean of 10 stacks", "method": "A stack is periodic, with two abrupt interfaces on Si(001), and has no native oxide, interlayer, hydrogen or fixed charge. The insulator has just enough extra anions to take the electrons of the faces' cut bonds. The insulator was melted and quenched between the faces by the learned potential PET-MAD, with every mass set to 25 u, under restraints that keep the channel whole, its back bonds free of anions, the anions apart and the film unpolarised. Then r²SCAN relaxed it for up to about eight steps at one k-point, with the channel's inner planes held, and lined up the two sides by the potentials at their atoms. The insulator's edges are medians over 6 cells of the glass alone, which PET-MAD quenched and r²SCAN relaxed. They are from PBE0 with 1/ε∞ of exact exchange, in one snapshot of PET-MAD's zero-point and 300 K vibrations. The channel's edges are HSE06's at r²SCAN's lattice, with the valence edge raised as spin–orbit coupling raises r²SCAN's. The code is our DFT code, but for the channel's lattice and spin–orbit shift and the glass's ε∞, which are VASP's. The optical permittivity is from r²SCAN in VASP.", "check_against_measurements": {"summary": "This method failed its check, against internal photoemission from one group on 12 channels and photoemission from seven groups on silicon. Between channels, a change in the insulator's conduction edge over the channel's valence edge was 0.68 eV off (root mean square), where 0.5 was allowed and predicting no change gives 0.70. A change of insulator was 0.69 eV off for electrons, against 0.64, and 0.87 for holes, against 0.92. Without silica, both were about twice as far off as predicting no change. Against internal photoemission, the conduction edges of insulators other than silica lay 0.5 eV too low on silicon, on average, and 0.5 eV too high on germanium. Barriers for holes were 0.7 eV too high on average, and Al₂O₃'s and HfO₂'s on silicon 0.9 to 2.3 eV too high. Nine of the alloy channels weren't compared, SiGe among them. The channel's gap, which the barrier for electrons subtracts, is unchecked, as are the density, the permittivity and the bonds.", "properties": {}}, "caveats": ["The potential feels no long-range field, and it sets where the ions near the interface end up, and so the interface's dipole. Melting eight pairs again in r²SCAN moved their mean barriers by up to 0.7 eV, and the standard errors leave that out.", "A stack has a gap if r²SCAN gives it over 0.3 eV at its one k-point. The others are averaged in, and the mean is unsound if they are the majority.", "By our own rule, a cell is partly crystallised if its cations' strongest Bragg peak is over half a perfect crystal's. Glassy ones have 0.15 to 0.4 of it, and some lie between.", "The hybrid's gaps of these glasses can miss those of real films by about 2 eV either way. Silica's is 9.9 eV against a measured 8.9 (Afanas'ev and Stesmans, 2000)."], "percent_of_stacks_with_a_gap": 30.0, "channel_gap_ev": 1.117, "values": {"electron_barrier_ev": null, "hole_barrier_ev": null, "insulator_gap_ev": 4.819, "density_g_cm3": 4.736, "optical_permittivity": 3.23}, "standard_errors_of_sampling": {"electron_barrier_ev": 0.115, "hole_barrier_ev": 0.144, "insulator_gap_ev": 0.17, "density_g_cm3": 0.123, "optical_permittivity": 0.081}, "standard_deviation_between_stacks_ev": 0.29, "with_the_glass_edges_from": {"r2scan": {"electron_barrier_ev": null, "hole_barrier_ev": null}, "hse06": {"electron_barrier_ev": null, "hole_barrier_ev": null}, "dielectric_dependent_pbe0_at_rest": {"electron_barrier_ev": null, "hole_barrier_ev": null}}, "partly_crystallised_but_counted_with_the_rest": {"stacks": "0 of 10", "cells_of_the_glass": "0 of 6"}, "definitions": "The barrier for holes is the channel's valence edge less the insulator's, and that for electrons is the insulator's conduction edge less the channel's. By our own rule, the glass's valence edge passes over one filled level for every 20 anions, which in oxides usually puts it 0.2 to 0.7 eV under the highest, and with nitrogen can put it further. Its conduction edge passes over up to as many empty levels that are spread over fewer than ten atoms.", "notes_on_the_results": {"why_null": "Most of this design's stacks have no gap, so charge can cross their interfaces and pin the line-up. The mean barriers are left null, as are those of each stack with no gap."}, "run_times": ["r²SCAN and HSE06 on the channel's crystal in our DFT code (8 atoms): 26 s on 16 vCPUs (Intel Xeon).", "melt, quench and vibrations of the glass with PET-MAD, 6 runs (117 atoms): 2,057 to 2,194 s each on 4 vCPUs (AMD EPYC).", "r²SCAN relaxation of the glass in our DFT code, 6 runs (117 atoms): 357 to 441 s each on 16 vCPUs (Intel Xeon).", "levels of the glass in our DFT code, once with HSE06 and twice with dielectric-dependent PBE0, 6 runs (117 atoms): 506 to 1,132 s each on 16 vCPUs (Intel Xeon).", "melt and quench of the insulator on the channel with PET-MAD, 10 runs (234 atoms): 721 to 1,698 s each on 16 vCPUs (AMD EPYC, Intel Xeon).", "r²SCAN relaxation of the stack in our DFT code, 10 runs (234 atoms): 121 to 409 s each on 16 vCPUs (AMD EPYC, Intel Xeon)."]}